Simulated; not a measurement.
{"fragment": "B2", "formula": "B2", "face": "MnP-type RhSi(011)", "about": "Part of a survey of atoms and small clusters of C, B, Si and P, some with N or O, which a precursor or co-reactant might leave in the thermal atomic layer deposition of RhSi on itself. The slab was cut from the crystal at rev-vdW-DF2's lattice (a = 5.570, b = 3.107, c = 6.393 Å), and is 7.0 Å thick, with its lowest 50% of atoms held and Si outermost. In rev-vdW-DF2 it had the lowest surface energy of 38 endings of 9 low-index faces that aren't polar, each in its smallest cell, at chemical potentials midway between those of the film's equilibria with its two neighbouring solids. In rev-vdW-DF2's tests of this slab with Cl, CO and an adatom, a finer k-mesh than the energies' moved an energy of adsorption by up to 0.02 eV (1.2%), and more held layers by 0.05 eV (3.8%), where the percentages are of those energies' mean size. The film is taken to be this form of the crystal, though it may grow in another, or be amorphous.", "method": "Plane-wave PAW DFT. rev-vdW-DF2 made the structures and vibrations, from starts that learned potentials proposed, and r²SCAN+rVV10, optB88-vdW and RPBE are single points on those structures. optB88-vdW is close kin to rev-vdW-DF2, so their agreement shows little, and RPBE has no dispersion, so it binds large fragments too weakly. A star marks what is adsorbed. Each fragment is alone in its cell on a clean face, where a film that grows is crowded and rough. Energies are electronic, with no zero-point energy unless they say so. The slab is Rh48Si48, with its lowest 48 atoms held, in a cell of 1.58 nm² by 20 Å, with a dipole correction. Its k-mesh is 2×2 shifted for structures and 2×2 shifted for energies, which are extrapolated from a Gaussian smearing of 0.2 eV. Each energy had a search for lower electronic states. rev-vdW-DF2's also tested for a magnet, and the other methods have spin only where it found one. Free molecules and solids were relaxed in rev-vdW-DF2 too, in cells and meshes of their own, and each method has one cutoff for them and the slab. Atoms count as bonded within 1.22 times the sum of their covalent radii plus 0.1 Å, and hollows of different stacking aren't told apart. Wavenumbers are with the slab held still, so by the reduced mass the stretch of a bond to one of its atoms is too low, by up to about half where that atom is much the lighter.", "search": "The learned potential PET-MAD relaxed 40 starts, which were made by docking it at random sites. It then tried 16 changes to the lowest. Another learned potential relaxed 48 more starts. DFT relaxed 5 of the proposed structures.", "known_errors": ["Against 9 binding energies of H, O and small molecules on Ru, Rh and Ir, derived from measurements, the mean absolute error was 0.33 eV (29% of the mean size) in rev-vdW-DF2, 0.49 (43%) in r²SCAN+rVV10, 0.33 (29%) in optB88-vdW and 0.29 (25%) in RPBE. In rev-vdW-DF2, all of them were too strong. RPBE's error is mostly that of NH₃ and two alkanes, which it binds too weakly or not at all. In rev-vdW-DF2, 7 differences between them of over 0.2 eV (0.61 on average) were 25% off, and 100% had the right sign. So rev-vdW-DF2 missed our pass mark (0.2 eV and 25%, with differences under 50% off and 85% right in sign). Trends between faces are barely tested. No measured case had a halogen, a precursor or a large ligand, or was on Mo or a compound.", "No measured case had B, Si, P, a bare cluster or a C–C scission, and the error in an energy of formation grows with each atom.", "A random 75 early fragments were searched again, about three times as hard and from another seed. In rev-vdW-DF2 that found a state over 0.1 eV lower (3% of a mean formation energy) in 6 of them, by at most 0.8 eV. The larger ones among them had had about 50 to 65 starts on PET-MAD, where later ones have 112."], "formation_energy_eV": {"reaction": "2 BH3(g) → B2* + 3 H2(g)", "rev-vdW-DF2": -0.63, "r²SCAN+rVV10": -0.5, "optB88-vdW": -0.39, "RPBE": -0.23, "range": "0.40 eV, 91% of their mean size (0.24 eV without RPBE)", "signs": "agree"}, "formation_energy_per_atom_eV": {"rev-vdW-DF2": -0.31, "r²SCAN+rVV10": -0.25, "optB88-vdW": -0.19, "RPBE": -0.12}, "in_rev-vdW-DF2": {"bonded": "B to 2 Rh and 2 Si (×2)", "bonds_to_the_slab_Å": {"B1–Rh(s)": [2.05, 2.14], "B1–Si(s)": [2.22, 2.27], "B2–Rh(s)": [2.03, 2.14], "B2–Si(s)": [2.13, 2.31]}, "own_bonds_Å": {"B1–B2": 1.64}, "bader_charge_e": -0.44, "bader_charges_e": {"B1": -0.13, "B2": -0.3}, "work_function_eV": {"clean": 4.84, "with_it": 4.83}, "d_band_centre_of_the_bonded_atoms_when_clean_eV": -2.06, "largest_move_of_a_slab_atom_Å": 0.34, "wavenumbers_cm-1": "303 389 421 458 527 909", "poses_and_their_eV_above_it_on_the_structures_mesh": [["B to 2 Rh and 2 Si (×2)", 0.0], ["B to 3 Rh and 2 Si; B to 2 Rh and 1 Si", 0.4], ["B to 2 Rh and 2 Si; B to 2 Rh and 1 Si", 0.53]], "structure_Å": "B1 0.00 0.00 0.60; B2 1.00 1.30 0.63; Si(s) 0.38 0.73 -1.52; Rh(s) -1.82 0.33 -0.46; Rh(s) 0.08 -1.69 -0.56; Si(s) 2.14 -0.46 0.22; Rh(s) 2.46 1.91 -0.65; Rh(s) -0.16 2.85 -0.29"}, "run_times": ["a search for a fragment's poses with the learned potential PET-MAD (98 atoms): 236 s on 16 vCPUs (Intel Xeon).", "relaxations with a learned potential, and not DFT (98 atoms): 8 s on one shared H100.", "rev-vdW-DF2 relaxation of a slab, 6 runs (96 to 98 atoms): 34 to 321 s each on 16 vCPUs (AMD EPYC, Intel Xeon).", "rev-vdW-DF2 single point on a slab, with a search for lower electronic states, 3 runs (96 to 98 atoms): 21 to 695 s each on 16 vCPUs (AMD EPYC, Intel Xeon).", "r²SCAN+rVV10 single point on a slab, with a search for lower electronic states, 2 runs (96 to 98 atoms): 116 to 369 s each on 16 vCPUs (AMD EPYC, Intel Xeon).", "optB88-vdW single point on a slab, with a search for lower electronic states, 2 runs (96 to 98 atoms): 25 to 33 s each on 16 vCPUs (AMD EPYC).", "RPBE single point on a slab, with a search for lower electronic states, 2 runs (96 to 98 atoms): 17 to 28 s each on 16 vCPUs (AMD EPYC).", "rev-vdW-DF2 force constants of an adsorbate by finite differences in the DFT code (98 atoms): 288 s on 16 vCPUs (AMD EPYC)."]}